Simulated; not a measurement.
{"formula": "Sr2PtO4", "space_group": "Cmce", "property": "refractive index and optical absorption", "method": {"name": "r²SCAN by independent particles, moved to HSE06's gap, without excitons, local fields, phonons or spin–orbit coupling", "program": "dft", "known_error": "In our tests on 54 crystals with direct gaps over 1.2 eV, it missed the refractive index measured below the gap by 3% on average, while Abbe numbers were about a quarter too high, and absorption near the edge was often only half the measured."}, "notes": ["The onsets share the error of HSE06's gap. We have no test on such crystals, and in our tests on nine compounds of Pd, Pt or Ir without moments, none an oxide, fluoride or chloride, HSE06 missed the measured gap by 0.3 eV on average, either way."], "caution": "Some of these results are doubtful; see the notes after them.", "structure": {"cell": {"a": 5.467, "b": 12.668, "c": 5.694}, "sites": [["Sr", "8f", 0, 0.1488, 0.4884], ["Pt", "4a", 0, 0, 0], ["O", "8e", 0.25, 0.4664, 0.25], ["O", "8f", 0, 0.1606, 0.0491]], "relaxed_in": "r²SCAN", "starting_structure": "a calculated one from the Open Quantum Materials Database"}, "values": {"refractive_index_at_long_wavelengths": 2.44, "electronic_permittivity": 5.96, "refractive_index_at_589_nm": 3.03, "refractive_index_at_589_nm_by_polarisation": {"along a": 3.2, "along b": 2.28, "along c": 3.47}, "birefringence_at_long_wavelengths": 0.392, "birefringence_at_589_nm": 1.184, "abbe_number": null, "onset_of_direct_absorption_at_1_per_μm_eV": 2.09, "onset_above_band_gap_eV": 0.51, "onset_of_direct_absorption_at_10_per_μm_eV": 2.36, "direct_absorption_at_589_nm_per_μm": 1.9, "efficiency_of_an_ideal_solar_cell_0.5_μm_thick_by_direct_absorption_percent": 14.9}, "ground_state": {"method": "r²SCAN", "program": "dft", "energy_above_hull_meV_per_atom": 27, "magnetic_order": "none"}, "notes_on_the_results": {"notes": ["Every transition is moved up by 1.10 eV, which makes the least direct gap 1.59 eV, as in HSE06. That is also its band gap, to within 0.02 eV.", "The transition across r²SCAN's least direct gap, at Γ, is forbidden or nearly so: its Kane energy 2|p|²/m is under 0.01 eV. No transition at that point up to 3.0 eV higher has a mean Kane energy of 1 eV.", "Direct absorption that is under 1 per μm, but can still matter in a thick piece, begins at the least direct gap of 1.59 eV.", "Some polarisation reaches 1 per μm at 2.07 eV, and at 3.06 eV all of them do, a spread of 0.98 eV. By axis, it is first reached at 2.10 eV along a, 3.06 eV along b and 2.07 eV along c.", "Up to 9 eV, the mean ε₂, smoothed by 0.1 eV, has peaks of 5.6 at 3.4 eV, 5.6 at 4.0 eV and 7.2 at 6.7 eV.", "Light of 589 nm lies above the direct gap, so the index there is the real part of a complex one, which we haven't tested and which can change fast with the wavelength. The mean index rises by 0.2302 from 656 to 486 nm, for an Abbe number of 8.8, which doesn't count, since the crystal absorbs at or near those wavelengths.", "Sunlight (AM1.5G) offers 26.5 mA/cm² above the band gap of 1.57 eV, of which a film 500 nm thick on a mirror, with no reflection at its front, absorbs 12.9. With only the radiative loss of a perfect absorber with that gap, a film's efficiency would be 14.9%. That is as uncertain as the absorption near the edge.", "The shift exceeds the gap that it corrects, so the strength of the absorption near the edge is uncertain. If p, d or f levels of Pt form a band edge, spin–orbit coupling mixes them, which can brighten a weak or forbidden transition, though not one that parity forbids, and can shrink the spread between polarisations.", "The remaining notes are on the crystal's structure and ground state.", "In r²SCAN, a gap as narrow as this crystal's is often half the real one, or less."]}, "run_times": {"this_property": ["HSE06 single point with band energies (14 atoms, 90 k-points, bands at 2 k-points): 25 s on 16 vCPUs (AMD EPYC).", "r²SCAN single point with independent-particle optics (14 atoms, 160 k-points, 80-point k-mesh for the optics, 135 bands, k·p interpolation between the k-points): 68 s on 4 vCPUs (AMD EPYC).", "r²SCAN single point with independent-particle optics (14 atoms, 160 k-points, 1 k-point for the optics, 47 empty bands): 18 s on 4 vCPUs (AMD EPYC).", "Together these used 12 vCPU-minutes."]}}